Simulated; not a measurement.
{"material": "In(101) on Ta₂O₅(110) (B-type pentoxide structure)", "family": "metal films on oxides and halides", "design": {"metal": "In(101)", "substrate": "Ta2O5(110)"}, "interface": "In(101) on Ta₂O₅(110) (B-type pentoxide structure)", "metal_structure": "body-centred tetragonal", "model": "A clean film on a clean face, at 0 K. It is strained to a common cell with at least six of its atoms to a layer, and never to a smaller one or a multiple of that, even where the two lattices match, so it usually meets the face at many different sites. The work of adhesion is the work to part them, or twice the metal's surface energy if that is less. The contact angle follows from it by the Young–Dupré equation.", "method": "r²SCAN+rVV10 with PAW at 450 eV, in the DFT code. The learned potential PET-MAD searched for the face's reconstruction and the film's placing, and DFT relaxed the lowest that it found, with the ceramic's lower half held and the film's outer layers rigid. There is no dipole correction. Each material's crystal and surface energy, and an insulator's band edges, were calculated once beforehand, and aren't among this design's timed runs.", "check_against_measurements": {"summary": "The work of adhesion was compared with published wetting, mostly read at second hand (Harding 1970, Ogino 1973, Li 1992, Gladkikh 2015, and others). Nearly all is of liquid drops, whose works were divided by 0.78, the median ratio of the liquids' measured tensions to the calculated surface energies. On 46 pairs, changes were 0.73 J/m² off, against 0.84 for predicting none, but changes of substrate alone were no better than predicting none, and Fe, Co and Ni on silica came out about 1 J/m² too low. So the least change is supported only for a change of metal. A single contact angle, fitted to all pairs, does better, at 0.60. Pairs that reacted in the laboratory were left out, though some are allowed here, such as Ti on MgO. The angle was not scored, and the height and the barrier are unchecked. Three pairs that were found later, on Y₂O₃ and BaTiO₃, were missed by 0.4 to 0.6 J/m², and leave those figures nearly as they are. Only 16 of the listed crystals were compared, so the rest are unchecked, as are films of Sb, Bi and compounds.", "properties": {"work of adhesion": {"bar": "missed, with an error in a change of 0.73 J/m² where at most 0.45 was allowed, and 73% of signs right where 80% were needed", "least_change_taken_as_resolved": "0.8 J/m²"}}, "failed": {"a work of adhesion's change between two substrates": "an error in a change of 0.68 J/m², against a bar of 0.45 and 0.60 for predicting no change"}}, "warnings": ["There is no Hubbard U, and no spin unless the metal is a magnet, so electrons that pass to the oxide's cations are poorly described."], "caution": "Some of these results are doubtful; see the notes after them.", "work_of_adhesion_J_per_m2": 0.7, "work_to_part_J_per_m2": 0.7, "work_to_part_before_sides_relax_J_per_m2": 1.06, "work_to_part_by_PET_MAD_J_per_m2": 0.33, "given_back_as_sides_relax_J_per_m2": {"film": 0.09, "ceramic": 0.27}, "contact_angle_degrees": 69, "metal_surface_energy_J_per_m2": 0.52, "ceramic_surface_energy_mean_of_both_faces_J_per_m2": 1.43, "first_layer_above_highest_ceramic_atom_angstrom": 2.25, "first_layer_to_nearest_ceramic_atom": {"In–O": {"least_angstrom": 2.31, "mean_angstrom": 2.94, "film_atoms": 12, "film_atoms_near_the_least": 3, "near_means_within_angstrom": 0.35}, "In–Ta": {"least_angstrom": 3.0, "mean_angstrom": 3.56, "film_atoms": 12, "film_atoms_near_the_least": 5, "near_means_within_angstrom": 0.35}}, "in_the_top_angstrom_of_a_cell_of_the_bare_face": "2 O and 1 Ta", "area_angstrom2": 110.0, "film_principal_strains": [-0.0078, -0.0273], "angle_as_laid_between_film_shortest_in_plane_bond_and_face_shortest_repeat_degrees": 31.7, "k_mesh": [5, 2, 1], "electron_barrier_with_HSE06_edges_eV": 1.32, "ceramic_HSE06_gap_on_its_mesh_eV": 4.79, "barrier_range_over_the_middle_atoms_eV": 0.81, "barrier_definition": "The bulk's HSE06 conduction edge, lined up on the electrostatic potential at the slab's middle atoms, less the slab's r²SCAN+rVV10 Fermi level. The range is the span of those atoms' line-ups. That span is between single sites of a thin, relaxed slab, and isn't the mean's error. In 173 test designs the innermost atoms alone moved the mean by at most about 0.25 eV.", "bulk_HSE06_and_r2SCAN_edges_seconds_on_16_CPUs": 100, "crystals": ["Ta₂O₅ is indexed in C2/c, with a = 12.782 Å, b = 4.846 Å, c = 5.512 Å, β = 104.2°, as DFT relaxed it. It started from the Crystallography Open Database's entry 1528678, of Nb2O5, which PET-MAD relaxed first."], "structure_relaxed_by_PET_MAD": {"cell_angstrom": [[5.512, 0.0, 0.0], [0.807, 19.957, 0.0], [0.0, 0.0, 30.022]], "elements": ["O", "O", "O", "Ta", "Ta", "Ta", "O", "O", "O", "O", "O", "O", "O", "O", "O", "Ta", "Ta", "Ta", "O", "O", "O", "O", "O", "O", "Ta", "Ta", "Ta", "O", "O", "O", "O", "O", "O", "O", "O", "O", "Ta", "Ta", "Ta", "O", "O", "O", "O", "O", "O", "Ta", "Ta", "Ta", "O", "O", "O", "O", "O", "O", "O", "O", "O", "Ta", "Ta", "Ta", "O", "O", "O", "O", "O", "O", "Ta", "Ta", "Ta", "O", "O", "O", "O", "O", "O", "O", "O", "O", "Ta", "Ta", "Ta", "O", "O", "O", "In", "In", "In", "In", "In", "In", "In", "In", "In", "In", "In", "In", "In", "In", "In", "In", "In", "In", "In", "In", "In", "In", "In", "In", "In", "In", "In", "In", "In", "In", "In", "In", "In", "In", "In", "In", "In", "In", "In", "In", "In", "In", "In", "In", "In", "In", "In", "In"], "positions_angstrom": [[5.238, 4.627, 5.5], [3.67, 11.279, 5.5], [2.101, 17.931, 5.5], [0.214, 2.833, 6.097], [4.158, 9.485, 6.097], [2.589, 16.138, 6.097], [0.276, 0.993, 5.628], [4.22, 7.646, 5.628], [2.652, 14.298, 5.628], [2.724, 0.576, 6.55], [1.156, 7.229, 6.55], [5.099, 13.881, 6.55], [1.899, 3.075, 6.663], [5.842, 9.727, 6.663], [4.274, 16.38, 6.663], [5.02, 6.116, 6.748], [3.451, 12.768, 6.748], [1.883, 19.42, 6.748], [4.558, 2.713, 7.479], [2.99, 9.365, 7.479], [1.421, 16.017, 7.479], [3.505, 5.5, 7.644], [1.936, 12.152, 7.644], [5.88, 18.804, 7.644], [2.895, 1.831, 7.968], [1.326, 8.483, 7.968], [5.27, 15.136, 7.968], [0.696, 5.204, 8.106], [4.64, 11.856, 8.106], [3.071, 18.508, 8.106], [1.092, 0.964, 8.439], [5.036, 7.617, 8.439], [3.467, 14.269, 8.439], [3.882, 0.627, 9.082], [2.314, 7.279, 9.082], [0.745, 13.931, 9.082], [2.202, 5.169, 9.203], [0.634, 11.821, 9.203], [4.577, 18.474, 9.203], [2.566, 3.295, 9.241], [0.997, 9.947, 9.241], [4.941, 16.599, 9.241], [5.35, 2.986, 10.269], [3.801, 9.636, 10.244], [2.217, 16.283, 10.252], [0.135, 1.152, 10.183], [4.076, 7.808, 10.191], [2.525, 14.452, 10.199], [3.995, 5.609, 10.298], [2.437, 12.278, 10.274], [0.859, 18.933, 10.267], [1.277, 5.316, 10.971], [5.234, 11.982, 10.963], [3.646, 18.626, 10.953], [1.707, 1.129, 11.202], [5.643, 7.756, 11.224], [4.079, 14.423, 11.25], [4.972, 4.482, 11.481], [3.426, 11.154, 11.459], [1.807, 17.782, 11.46], [4.441, 0.806, 11.729], [2.865, 7.463, 11.743], [1.298, 14.108, 11.738], [3.42, 3.595, 12.234], [1.842, 10.241, 12.131], [5.734, 16.928, 12.158], [2.836, 0.198, 12.465], [1.267, 6.857, 12.507], [5.232, 13.514, 12.538], [0.573, 3.296, 12.891], [4.51, 9.94, 12.831], [2.892, 16.58, 12.848], [5.159, 5.748, 12.894], [3.584, 12.417, 12.858], [1.994, 19.072, 12.833], [2.133, 5.466, 13.809], [0.54, 12.086, 13.764], [4.438, 18.758, 13.767], [2.194, 3.507, 13.599], [0.638, 10.168, 13.502], [4.515, 16.845, 13.534], [2.604, 1.535, 13.883], [1.026, 8.224, 13.876], [5.061, 14.917, 13.897], [3.463, 26.529, 15.872], [3.298, 23.324, 16.636], [3.296, 20.112, 15.849], [3.182, 16.632, 16.453], [3.0, 13.322, 16.35], [2.876, 10.036, 16.091], [6.084, 24.817, 15.918], [6.026, 21.529, 16.558], [6.087, 18.358, 16.08], [5.873, 14.968, 16.149], [5.672, 11.722, 16.252], [6.249, 28.113, 16.237], [4.211, 24.949, 19.058], [4.033, 21.472, 19.136], [3.997, 18.215, 18.992], [3.845, 14.803, 19.097], [3.633, 11.454, 19.061], [4.259, 28.169, 19.046], [6.843, 23.214, 19.156], [6.786, 19.763, 19.148], [6.645, 16.471, 19.086], [6.479, 13.115, 19.14], [6.306, 9.816, 19.029], [6.993, 26.482, 19.003], [5.107, 26.218, 21.823], [4.973, 22.892, 21.823], [4.838, 19.566, 21.823], [4.704, 16.24, 21.823], [4.569, 12.913, 21.823], [4.435, 9.587, 21.823], [7.796, 24.555, 21.823], [7.662, 21.229, 21.823], [7.527, 17.903, 21.823], [7.393, 14.576, 21.823], [7.258, 11.25, 21.823], [7.93, 27.881, 21.823], [3.174, 26.056, 24.522], [3.04, 22.73, 24.522], [2.905, 19.404, 24.522], [2.771, 16.078, 24.522], [2.636, 12.752, 24.522], [2.502, 9.426, 24.522], [5.863, 24.393, 24.522], [5.728, 21.067, 24.522], [5.594, 17.741, 24.522], [5.46, 14.415, 24.522], [5.325, 11.089, 24.522], [5.997, 27.719, 24.522]]}, "structure_relaxed_by_DFT": {"cell_angstrom": [[5.512, 0.0, 0.0], [0.807, 19.957, 0.0], [0.0, 0.0, 30.022]], "elements": ["O", "O", "O", "Ta", "Ta", "Ta", "O", "O", "O", "O", "O", "O", "O", "O", "O", "Ta", "Ta", "Ta", "O", "O", "O", "O", "O", "O", "Ta", "Ta", "Ta", "O", "O", "O", "O", "O", "O", "O", "O", "O", "Ta", "Ta", "Ta", "O", "O", "O", "O", "O", "O", "Ta", "Ta", "Ta", "O", "O", "O", "O", "O", "O", "O", "O", "O", "Ta", "Ta", "Ta", "O", "O", "O", "O", "O", "O", "Ta", "Ta", "Ta", "O", "O", "O", "O", "O", "O", "O", "O", "O", "Ta", "Ta", "Ta", "O", "O", "O", "In", "In", "In", "In", "In", "In", "In", "In", "In", "In", "In", "In", "In", "In", "In", "In", "In", "In", "In", "In", "In", "In", "In", "In", "In", "In", "In", "In", "In", "In", "In", "In", "In", "In", "In", "In", "In", "In", "In", "In", "In", "In", "In", "In", "In", "In", "In", "In"], "positions_angstrom": [[5.238, 4.627, 5.5], [3.67, 11.279, 5.5], [2.101, 17.931, 5.5], [0.214, 2.833, 6.097], [4.158, 9.485, 6.097], [2.589, 16.138, 6.097], [0.276, 0.993, 5.628], [4.22, 7.646, 5.628], [2.652, 14.298, 5.628], [2.724, 0.576, 6.55], [1.156, 7.229, 6.55], [5.099, 13.881, 6.55], [1.899, 3.075, 6.663], [5.842, 9.727, 6.663], [4.274, 16.38, 6.663], [5.02, 6.116, 6.748], [3.451, 12.768, 6.748], [1.883, 19.42, 6.748], [4.558, 2.713, 7.479], [2.99, 9.365, 7.479], [1.421, 16.017, 7.479], [3.505, 5.5, 7.644], [1.936, 12.152, 7.644], [5.88, 18.804, 7.644], [2.895, 1.831, 7.968], [1.326, 8.483, 7.968], [5.27, 15.136, 7.968], [0.696, 5.204, 8.106], [4.64, 11.856, 8.106], [3.071, 18.508, 8.106], [1.092, 0.964, 8.439], [5.036, 7.617, 8.439], [3.467, 14.269, 8.439], [3.882, 0.627, 9.082], [2.314, 7.279, 9.082], [0.745, 13.931, 9.082], [2.202, 5.169, 9.203], [0.634, 11.821, 9.203], [4.577, 18.474, 9.203], [2.566, 3.295, 9.241], [0.997, 9.947, 9.241], [4.941, 16.599, 9.241], [5.353, 2.984, 10.21], [3.794, 9.639, 10.241], [2.232, 16.292, 10.211], [0.139, 1.128, 10.209], [4.086, 7.783, 10.212], [2.522, 14.469, 10.19], [3.994, 5.62, 10.263], [2.423, 12.263, 10.278], [0.856, 18.918, 10.261], [1.273, 5.324, 10.941], [5.208, 11.986, 10.938], [3.648, 18.621, 10.926], [1.704, 1.107, 11.194], [5.628, 7.72, 11.223], [4.089, 14.417, 11.198], [4.979, 4.447, 11.426], [3.41, 11.11, 11.45], [1.824, 17.775, 11.475], [4.434, 0.819, 11.717], [2.86, 7.47, 11.728], [1.325, 14.149, 11.726], [3.433, 3.619, 12.174], [1.86, 10.261, 12.177], [5.785, 16.889, 12.172], [2.854, 0.191, 12.522], [1.306, 6.83, 12.549], [5.258, 13.536, 12.5], [0.526, 3.281, 12.813], [4.476, 9.989, 12.861], [2.912, 16.596, 12.834], [5.135, 5.728, 12.898], [3.56, 12.456, 12.884], [1.994, 19.08, 12.824], [2.094, 5.436, 13.728], [0.625, 12.142, 13.644], [4.455, 18.752, 13.704], [2.168, 3.471, 13.522], [0.616, 10.155, 13.546], [4.541, 16.845, 13.546], [2.604, 1.568, 13.816], [1.016, 8.229, 13.817], [5.019, 14.873, 13.857], [3.016, 26.387, 16.373], [2.989, 23.163, 16.516], [2.902, 19.607, 16.282], [2.82, 16.091, 16.281], [2.617, 12.826, 14.959], [2.38, 9.73, 16.187], [5.709, 24.903, 15.17], [5.718, 21.409, 16.22], [5.696, 17.946, 16.267], [5.603, 14.425, 16.258], [5.098, 11.276, 16.395], [5.818, 27.873, 16.352], [4.168, 24.586, 18.94], [3.937, 21.156, 18.979], [3.775, 17.782, 18.922], [3.631, 14.433, 18.874], [3.477, 11.21, 18.968], [4.2, 27.868, 19.053], [6.716, 22.851, 18.964], [6.625, 19.511, 18.994], [6.464, 16.139, 18.958], [6.384, 12.837, 18.98], [6.2, 9.501, 18.931], [6.896, 26.096, 19.052], [5.213, 26.191, 21.694], [5.079, 22.865, 21.694], [4.944, 19.539, 21.694], [4.81, 16.213, 21.694], [4.675, 12.887, 21.694], [4.541, 9.561, 21.694], [7.902, 24.528, 21.694], [7.768, 21.202, 21.694], [7.633, 17.876, 21.694], [7.499, 14.55, 21.694], [7.364, 11.224, 21.694], [8.036, 27.854, 21.694], [3.28, 26.03, 24.393], [3.145, 22.704, 24.393], [3.011, 19.378, 24.393], [2.876, 16.052, 24.393], [2.742, 12.725, 24.393], [2.608, 9.399, 24.393], [5.969, 24.367, 24.393], [5.834, 21.041, 24.393], [5.7, 17.714, 24.393], [5.565, 14.388, 24.393], [5.431, 11.062, 24.393], [6.103, 27.693, 24.393]]}, "notes_on_the_results": {"warnings": ["The first layer has been pulled out of shape. For 1 of its 12 In, the nearest atom of the film's other layers is 4.35 Å away, against 3.21 Å as it was laid. Parting the film just behind that layer wasn't calculated."]}, "run_times": ["search of a film's placings with PET-MAD (132 atoms): 189 s on 16 vCPUs (AMD EPYC).", "r²SCAN+rVV10 relaxation of a slab, 5 runs (48 to 132 atoms): 49 to 2,475 s each on 16 vCPUs (AMD EPYC, Intel Xeon).", "r²SCAN+rVV10 levels of a slab (132 atoms): 137 s on 16 vCPUs (AMD EPYC)."]}